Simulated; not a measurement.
{"formula": "Pb3Se2I2", "space_group": "C2/m", "property": "electric field gradients and quadrupole couplings", "method": {"name": "r²SCAN+rVV10", "program": "dft", "known_error": "In our tests on 74 crystals, 83 quadrupole couplings of various elements lay typically 10% from the measured ones, and within 25% four times in five, though small ones can be far off."}, "notes": ["The gradients are for atoms at rest. Vzz is the tensor's principal value of largest size. A coupling is the size of eQVzz/h, for the isotope's tabulated quadrupole moment Q (Stone, IAEA, INDC(NDS)-0833, 2021). A site's number counts its element's sites in the structure's order.", "Spin–orbit coupling is left out, which can move the gradients at and beside Pb and I. In our tests it moved some heavy elements' by next to nothing, and Bi's in Bi₂Se₃ by over half.", "We haven't compared a gradient at Pb1 and Pb2 with measurement, so the known error doesn't cover it.", "The remaining notes are on the crystal's structure and ground state.", "Without spin–orbit coupling, the gap in r²SCAN+rVV10 of a compound of Pb, Bi or Po can be far wider than the real one, as it is in PbTe and Bi₂Te₃.", "With spin–orbit coupling a gap in r²SCAN+rVV10 is usually too narrow, so it needn't be nearer the real one than the gap without."], "structure": {"cell": {"a": 14.441, "b": 4.365, "c": 8.04, "beta": 98.47}, "sites": [["Pb", "2a", 0, 0, 0], ["Pb", "4i", 0.245, 0, 0.7765], ["Se", "4i", 0.3691, 0, 0.0952], ["I", "4i", 0.1147, 0, 0.376]], "relaxed_in": "r²SCAN+rVV10", "starting_structure": "a calculated one from the Alexandria database"}, "values": {"sites": {"Pb1": {"Vzz_1e21_V_per_m2": 11.6, "asymmetry": 0.02}, "Pb2": {"Vzz_1e21_V_per_m2": -11.4, "asymmetry": 0.12}, "Se": {"Vzz_1e21_V_per_m2": -5.52, "asymmetry": 0.42}, "I": {"Vzz_1e21_V_per_m2": 13.4, "asymmetry": 0.72, "Vzz_axis": "at 13° to its shortest bond (to Pb)", "isotope": "127I", "quadrupole_coupling_size_MHz": 222, "highest_NQR_line_MHz": 61.5}}}, "ground_state": {"method": "r²SCAN+rVV10", "program": "dft", "energy_above_hull_meV_per_atom": 26, "magnetic_order": "none"}, "notes_on_the_results": {"notes": ["By Löwdin's projections, I's p orbital along the axis of Vzz holds 1.69 electrons, and the two across it 1.79 each on average. These counts move charge from anions to cations, so they compare only between sites with like neighbours, and to about 0.03 electron. In our tests an imbalance of under 0.2 electron followed the gradient poorly."]}, "run_times": {"this_property": ["r²SCAN+rVV10 single point with electric field gradients (7 atoms, 160 k-points): 26 s on 4 vCPUs (Intel Xeon).", "r²SCAN+rVV10 single point (7 atoms, 160 k-points): 30 s on 4 vCPUs (Intel Xeon).", "Together these used 3.7 vCPU-minutes."]}}